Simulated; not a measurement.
{"formula": "Cu2HgSiTe3Se", "space_group": "Cm", "property": "surface energy and band edges", "of": {"face": "(0 0 1)", "terminations": ["half a plane of Cu, with 2 Te at 1.39 Å beneath it as cut", "half a plane of Cu, with Te at 1.20 Å beneath it as cut"]}, "method": {"name": "r²SCAN+rVV10 on a slab", "program": "dft"}, "notes": ["The cut leaves half of one plane on each side, and a face that ends in a whole plane can have very different values.", "The cut breaks 8.3 Cu–Te (2.55 to 2.57 Å) and 2.8 Cu–Se (2.41 Å) bonds per nm², for the two new faces together.", "The slab's two sides differ, so its energy and stress are their means, and any pair of numbers is in the order of the terminations.", "The slab is bare and stoichiometric. A learned potential (PET-OMat) chose its cut.", "The values leave out spin–orbit coupling.", "The remaining notes are on the crystal's structure and ground state.", "r²SCAN+rVV10 puts Cu's and Ag's filled d levels too high, so such a compound's gap is typically 0.6 to 1.1 eV too narrow, and can close.", "With spin–orbit coupling a gap in r²SCAN+rVV10 is usually too narrow, so it needn't be nearer the real one than the gap without."], "caution": "Some of these results are doubtful; see the notes after them.", "values": {"mean_surface_energy_J_per_m2": null, "ionisation_energy_eV": null, "electron_affinity_eV": null}, "structure": {"cell": {"a": 8.51, "b": 8.543, "c": 7.121, "beta": 126.05}, "sites": [["Cu", "4b", 0, 0.2365, 0], ["Hg", "2a", 0.5011, 0, 0.4891], ["Si", "2a", 0.0069, 0, 0.4757], ["Te", "2a", 0.6368, 0, 0.2091], ["Te", "4b", 0.1328, 0.2275, 0.7585], ["Se", "2a", 0.0989, 0, 0.2275]], "relaxed_in": "r²SCAN+rVV10", "starting_structure": "a calculated one from the Open Quantum Materials Database", "slab": {"atoms": 32, "thickness_A": 23.0, "surface_cell": {"a": 6.03, "b": 6.03, "gamma": 90.2}}}, "ground_state": {"method": "r²SCAN+rVV10", "program": "dft", "energy_above_hull_meV_per_atom": 23, "magnetic_order": "none"}, "notes_on_the_results": {"notes": ["As cut, the slab seems to have an electric field inside, from a polar cut or from charge that passes between its sides, and it wasn't relaxed. Another termination of this face needn't have one. Such a field tilts a slab's levels, and makes its energy depend on its thickness. So its figures are unreliable, and none is given as a value."], "on_the_method": {"known_error": "None applies, since it gives no value."}}, "run_times": {"this_property": ["The learned potential PET-OMat, first guess at the structure, which DFT may not use (8 atoms): 10 s on 4 vCPUs (AMD EPYC).", "The learned potential PET-OMat, screening and relaxations of candidate slabs, 4 runs (at most 128 atoms): from 47 s (1 face) to 5.2 min (13 faces) on 16 vCPUs, summing to 8.7 min.", "r²SCAN+rVV10 single point, 21 runs: from 26 s (32 atoms, 20 k-points, cell with vacuum) to 3.0 min (64 atoms, 12 k-points, cell with vacuum) on 16 vCPUs, summing to 25 min.", "r²SCAN+rVV10 single point, 4 runs: from 29 s (24 atoms, 9 k-points, cell with vacuum) to 4.6 min (8 atoms, 936 k-points) on 4 vCPUs, summing to 6.9 min.", "r²SCAN+rVV10 single point, 4 runs: from 23 s (8 atoms, 128 k-points) to 1.7 min (24 atoms, 16 k-points, cell with vacuum) on 4 vCPUs, summing to 3.5 min.", "r²SCAN+rVV10 single point, 2 runs: 4 s (16 atoms, 84 k-points) and 5 s (48 atoms, 12 k-points, cell with vacuum) on one H100 GPU.", "r²SCAN+rVV10 relaxation in a fixed cell, 4 runs (cell with vacuum): from 55 s (48 atoms, 8 k-points, 6 steps) to 1.9 min (64 atoms, 8 k-points, 7 steps) on 16 vCPUs (AMD EPYC), summing to 5.8 min.", "r²SCAN+rVV10 single point with band energies, 3 runs (cell with vacuum): from 2.1 min (40 atoms, 16 k-points, bands at 20 k-points) to 6.0 min (64 atoms, 12 k-points, bands at 17 k-points) on 16 vCPUs (Intel Xeon), summing to 13 min.", "r²SCAN+rVV10 single point with band energies, 2 runs (8 atoms, bands at 1 k-point): 28 s (100 k-points) and 29 s (75 k-points) on 4 vCPUs (Intel Xeon).", "HSE06 single point with band energies, 2 runs (8 atoms, 75 k-points): 35 s (bands at 5 k-points) and 41 s (bands at 2 k-points) on 16 vCPUs (AMD EPYC).", "HSE06 single point (8 atoms, 75 k-points): 67 s on 16 vCPUs (AMD EPYC).", "HSE06 single point, 3 runs (cell with vacuum): from 2.1 min (24 atoms, 9 k-points) to 12 min (48 atoms, 6 k-points) on 16 vCPUs (Intel Xeon), summing to 24 min.", "r²SCAN+rVV10 relaxation in a fixed cell, 2 runs (cell with vacuum): 6 s (24 atoms, 16 k-points, 9 steps) and 7 s (48 atoms, 8 k-points, 7 steps) on one H100 GPU.", "Together these used 22 vCPU-hours and 22 s of an H100.", "These runs were for 7 cuts of its faces together."]}}